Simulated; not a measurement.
{"formula": "Ru4Al13", "space_group": "C2/m", "property": "surface energy and work function", "of": {"face": "(0 1 0)", "termination": "2 Ru, with half a plane of Al at 0.38 Å, 2 Al at 0.52 Å, 8 Al at 0.63 Å and Ru8Al17 at 2.43 Å beneath it as cut"}, "method": {"name": "r²SCAN on a slab", "program": "dft", "known_error": "In our r²SCAN tests, work functions were 0.2 eV too low on average and up to 0.7 (37 faces of 16 crystals), and five elements' mean surface energies within 21% of measurement; compounds' are untested."}, "notes": ["The surface stress is rough: in our test on one face of a metal, it went from 0.8 to 1.9 N/m with the mesh and the thickness.", "The cut isn't flat, but goes round some atoms.", "The cut breaks 31.3 Al–Al (2.65 to 2.99 Å) and 20.9 Ru–Al (2.54 to 3.13 Å) bonds per nm², for the two new faces together.", "The slab is bare and stoichiometric. A learned potential (PET-OMat) chose its cut and starting positions, from which r²SCAN relaxed it. A reconstruction may have been missed, and no other thickness was tried."], "values": {"surface_energy_J_per_m2": 1.51, "work_function_eV": 4.41, "tensile_surface_stress_averaged_over_directions_N_per_m": 1.5, "outer_atoms_move_out_from_slab_middle_A": {"Ru": -0.31}}, "structure": {"cell": {"a": 15.862, "b": 8.163, "c": 12.695, "beta": 107.77}, "sites": [["Ru", "4i", 0.0982, 0, 0.875], ["Ru", "4i", 0.0991, 0, 0.5154], ["Ru", "4i", 0.4085, 0, 0.5127], ["Ru", "4i", 0.4148, 0, 0.1174], ["Ru", "8j", 0.1813, 0.2973, 0.2221], ["Al", "2a", 0, 0, 0], ["Al", "4h", 0, 0.2495, 0.5], ["Al", "4i", 0.0178, 0, 0.6702], ["Al", "4i", 0.1754, 0, 0.2154], ["Al", "4i", 0.1886, 0, 0.7259], ["Al", "4i", 0.2619, 0, 0.5494], ["Al", "4i", 0.2649, 0, 0.9562], ["Al", "4i", 0.4192, 0, 0.7152], ["Al", "4i", 0.428, 0, 0.9198], ["Al", "4i", 0.4319, 0, 0.3256], ["Al", "8j", 0.0092, 0.2332, 0.1696], ["Al", "8j", 0.1331, 0.2168, 0.3917], ["Al", "8j", 0.1362, 0.2227, 0.0192], ["Al", "8j", 0.1789, 0.278, 0.836], ["Al", "8j", 0.1858, 0.28, 0.6092]], "relaxed_in": "r²SCAN", "starting_structure": "a calculated one from the Materials Project", "slab": {"atoms": 153, "thickness_A": 12.2, "surface_cell": {"a": 12.7, "b": 15.86, "gamma": 72.2}}}, "ground_state": {"method": "r²SCAN", "program": "dft", "energy_above_hull_meV_per_atom": 0, "magnetic_order": "none"}, "run_times": {"this_property": ["The learned potential PET-OMat, first guess at the structure, which DFT may not use (51 atoms): 11 s on 4 vCPUs (AMD EPYC).", "The learned potential PET-OMat, screening and relaxations of candidate slabs, 5 runs: from 10 s (at most 112 atoms) to 5.2 min (at most 112 atoms, 8 faces) on 16 vCPUs (AMD EPYC), summing to 15 min.", "r²SCAN relaxation in a fixed cell, 4 runs (cell with vacuum): from 53 s (51 atoms, 25 k-points, 6 steps) to 14 min (153 atoms, 10 k-points, 16 steps) on 16 vCPUs (AMD EPYC), summing to 20 min.", "r²SCAN single point, 8 runs: from 54 s (51 atoms, 49 k-points, cell with vacuum) to 7.0 min (153 atoms, 20 k-points, cell with vacuum) on 16 vCPUs, summing to 27 min.", "Together these used 16 vCPU-hours.", "These runs were for 4 cuts of its faces together."]}}